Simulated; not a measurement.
{"formula": "PdSnF6", "space_group": "R-3", "property": "band gap", "method": {"name": "HSE06, without phonons or spin–orbit coupling", "program": "dft", "known_error": "In our one test on a magnet of a 4d or 5d metal HSE06's gap was about 2 eV wider than the measured one, and in 44 magnetic insulators of 3d metals it missed by 0.7 eV on average."}, "notes": ["Whether the gap is direct is judged in the zone of the magnetic cell, which is twice as large as the crystal's primitive cell and folds its bands.", "Excitations within a partly filled d shell can absorb light far below this gap.", "Spin–orbit coupling, which is left out, may change this gap.", "The remaining notes are on the crystal's structure and ground state.", "r²SCAN can choose the wrong magnetic order, or give one to a crystal that really has none."], "values": {"band_gap_eV": 4.2, "gap_type": "indirect", "least_direct_gap_eV": 4.25, "band_gap_with_spin_orbit_eV": null}, "structure": {"cell": {"a": 5.182, "c": 14.554}, "sites": [["Pd", "3a", 0, 0, 0], ["Sn", "3b", 0, 0, 0.5], ["F", "18f", 0.0182, 0.3605, 0.2454]], "relaxed_in": "r²SCAN", "starting_structure": "a calculated one, made by putting other elements into a structure from the Materials Project or the Crystallography Open Database and relaxing it with the learned potential PET-OMat"}, "ground_state": {"method": "r²SCAN", "program": "dft", "energy_above_hull_meV_per_atom": 0, "band_gap_eV": 2.43, "band_gap_with_spin_orbit_eV": 2.35, "magnetic_order": "antiferromagnetic"}, "notes_on_the_results": {"notes": ["HSE06 with spin–orbit coupling isn't set up here for magnets. The change that the coupling makes in r²SCAN would leave a gap of 4.11 eV, but what it does to this partly filled shell there needn't hold in HSE06."]}, "run_times": {"this_property": ["HSE06 single point (16 atoms, 32 k-points, spin-polarised): 19 s on 16 vCPUs (AMD EPYC)."]}}